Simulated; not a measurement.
{"formula": "C6H8NO3P", "space_group": "P2_1", "property": "relaxed structure and formation energy", "method": {"name": "r²SCAN+rVV10", "program": "dft", "known_error": "On molecular and organic crystals with hydrogen in our tests, none with a Hubbard U, it put 14 formation energies 0.1 eV per atom below their measured enthalpies, and made volumes 5% too small, on average. Its competing phases and elements may have used any of our builds. Put on one zero, their energies agreed within 0.13 meV per atom in nine of ten, but about one magnetic run in fifty ended in another state."}, "notes": ["The hull is built from a list of measured and predicted phases of these elements, in the same method. Most of those were relaxed by a learned potential and then loosely by DFT, which in a few left the potential's cell as it was.", "The formation energy leaves out zero-point energy, which matters with so much hydrogen, and in our tests those of compounds rich in N–H bonds lay 0.06 to 0.19 eV per atom below their measured enthalpies.", "The cohesive energy is relative to free atoms, and not to free molecules.", "An organic compound can lie far above the hull and still keep, since its bonds change only over high barriers.", "The groups are judged by their atoms' distances, and leave out bonds to metals.", "A label such as C1 counts that element's sites, in the structure's order.", "The formation energy is relative to graphite, H₂ molecules, black P (measured enthalpies usually start from red P or else from white P, which lies higher), O₂ molecules and N₂ molecules.", "Our list of phases has no other structure of this formula, so none was compared.", "In a crystal of molecules, the gap in r²SCAN+rVV10 was typically 35 to 45% narrower than by G₀W₀ in our tests."], "values": {"formation_energy_eV_per_atom": -0.567, "energy_above_hull_meV_per_atom": 132, "cohesive_energy_eV_per_atom": 4.87, "band_gap_eV": 4.24, "gap_is_direct": true, "least_direct_gap_eV": 4.24, "density_g_per_cm3": 1.61, "volume_Å3_per_atom": 9.4, "magnetic_order": "none", "covalent_groups_of_non_metals_per_formula_unit": {"C6H8NO3P": 1}, "dimensions_of_bonding": 0, "is_polar": true, "nearest_neighbours_Å": {"H–O": 1.02, "H–N": 1.05, "C–H": 1.08, "C–C": 1.39, "P–O": 1.51}, "neighbours": {"C1, C3, C4 and C6": "1 H at 1.08 to 1.09 Å and 2 C at 1.39 to 1.40 Å (C–C–C 119 to 121°)", "C2": "2 C at 1.39 Å and 1 N at 1.45 Å", "C5": "2 C at 1.40 Å (119° apart) and 1 P at 1.79 Å", "H1, H3 and H5": "1 N at 1.05 Å, facing 1 O at 1.63 to 1.68 Å (N–H···O 173 to 178°)", "H2, H4, H6 and H7": "1 C at 1.08 to 1.09 Å", "H8": "1 O at 1.02 Å, facing 1 O at 1.55 Å (O–H···O 172°)", "P": "3 O (1 at 1.51, 1 at 1.52 and 1 at 1.58 Å) and 1 C at 1.79 Å", "O1 and O3": "1 P at 1.51 to 1.52 Å", "O2": "1 H at 1.02 Å and 1 P at 1.58 Å", "N": "3 H at 1.05 Å and 1 C at 1.45 Å"}, "lowest_mixture_of_other_formulas": [{"formula": "(NH4)4P4O12", "space_group": "Cmce", "share_of_atoms": 0.474, "formation_energy_eV_per_atom": -1.334, "structure_is_from": "the Materials Project"}, {"formula": "CH4", "space_group": "I-43m", "share_of_atoms": 0.263, "formation_energy_eV_per_atom": -0.258, "structure_is_from": "the Materials Project"}, {"formula": "C", "share_of_atoms": 0.263}], "energy_above_that_mixture_meV_per_atom": 132}, "measured": ["Measured at 200 K: a = 7.097 Å, b = 6.291 Å, c = 8.429 Å and β = 100.61° (Thiele et al., Acta Crystallographica E, 2012; COD 2233652). The relaxed volume is 3.5% smaller. In the measured cell, the relaxed fractional coordinates put every atom but H within 0.09 Å of its measured place, and every H within 0.21 Å. A measured place of H is often rough, above all where it was found with X-rays, which hardly see H and put it too near the atom that it is bonded to.", "Measured: volume 9.73 Å³/atom (200 K, diffraction)."], "structure": {"cell": {"a": 7.02, "b": 6.102, "c": 8.475, "beta": 100.33}, "sites": [["C", "2a", 0.1746, 0, 0.4322], ["C", "2a", 0.2104, 0.1317, 0.3072], ["C", "2a", 0.2127, 0.08, 0.5877], ["C", "2a", 0.2842, 0.3421, 0.3348], ["C", "2a", 0.2871, 0.2912, 0.6185], ["C", "2a", 0.323, 0.4209, 0.4913], ["H", "2a", 0.0404, 0.9575, 0.1258], ["H", "2a", 0.117, 0.8363, 0.4077], ["H", "2a", 0.1726, 0.1608, 0.0572], ["H", "2a", 0.1853, 0.9765, 0.6851], ["H", "2a", 0.2835, 0.9297, 0.131], ["H", "2a", 0.3146, 0.442, 0.2362], ["H", "2a", 0.3819, 0.5843, 0.5146], ["H", "2a", 0.4088, 0.7031, 0.9196], ["P", "2a", 0.3374, 0.3801, 0.8236], ["O", "2a", 0.1672, 0.3215, 0.9029], ["O", "2a", 0.3593, 0.6361, 0.8102], ["O", "2a", 0.4714, 0.7795, 0.0955], ["N", "2a", 0.1736, 0.0412, 0.1465]], "relaxed_in": "r²SCAN+rVV10", "before_relaxation": {"source": "a measured one from the Crystallography Open Database", "space_group": "P2_1", "cell": {"a": 7.097, "b": 6.291, "c": 8.429, "beta": 100.61}, "sites": [["C", "2a", 0.177, 0, 0.4365], ["C", "2a", 0.2099, 0.1266, 0.3098], ["C", "2a", 0.2153, 0.0799, 0.5925], ["C", "2a", 0.281, 0.3309, 0.3347], ["C", "2a", 0.2866, 0.2869, 0.6212], ["C", "2a", 0.3195, 0.4109, 0.492], ["H", "2a", 0.054, 0.973, 0.122], ["H", "2a", 0.1287, 0.8598, 0.4167], ["H", "2a", 0.168, 0.134, 0.067], ["H", "2a", 0.1932, 0.9942, 0.6801], ["H", "2a", 0.271, 0.943, 0.138], ["H", "2a", 0.3033, 0.4153, 0.2465], ["H", "2a", 0.3684, 0.551, 0.5111], ["H", "2a", 0.414, 0.689, 0.909], ["P", "2a", 0.3363, 0.3784, 0.8273], ["O", "2a", 0.1694, 0.3192, 0.9069], ["O", "2a", 0.3513, 0.6259, 0.8098], ["O", "2a", 0.4722, 0.7881, 0.0909], ["N", "2a", 0.1721, 0.0362, 0.1469]]}}, "notes_on_the_results": {"notes": ["DFT reaches this structure both by itself and after a learned potential has taken the relaxation's first steps. No distortion of lower symmetry was looked for, except any that an order of spins or orbitals brings, so the crystal may be unstable against one.", "The strongest bonds, judged by their lengths, form separate C₆H₈PO₃N groups, and the shortest contact between those is H–O at 1.55 Å. Between atoms other than H it is O–O at 2.56 Å.", "The relaxed crystal is itself among the listed phases, and the Materials Project or the COD lists a sample in its space group.", "No moments survive from a start with parallel spins.", "The band gap is direct, at the zone-boundary point k = (0, 0, 0.5). Here k is in the reciprocal axes of the conventional cell."]}, "run_times": {"relaxation_and_ground_state": ["The learned potential PET-MAD, first guess at the structure, which DFT may not use (38 atoms): 33 s on 4 vCPUs (AMD EPYC).", "r²SCAN+rVV10 single point, 2 runs (38 atoms, spin-polarised): 7 s (24 k-points) and 12 s (30 k-points) on 16 vCPUs (AMD EPYC).", "r²SCAN+rVV10 relaxation, 5 runs (38 atoms): from 8 s (36 k-points, 2 steps) to 20 s (24 k-points, 12 steps) on 16 vCPUs (AMD EPYC), summing to 68 s.", "r²SCAN+rVV10 single point with band energies, 3 runs (38 atoms, 36 k-points): from 8 s (bands at 17 k-points) to 14 s (bands at 84 k-points) on 16 vCPUs (AMD EPYC), summing to 34 s.", "Together these used 34 vCPU-minutes."]}}